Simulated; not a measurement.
{"formula": "SbAs3", "space_group": "R3m", "property": "band gap", "method": {"name": "HSE06, without phonons or spin–orbit coupling, but for the values that name the coupling", "program": "dft", "known_error": "In our tests HSE06 closed several narrow gaps, of up to 0.3 eV, and an optical one of 0.75 eV. A zero can also be false where the real crystal has a lower symmetry."}, "caution": "The crystal's structure or ground state is in some doubt; see the notes after the results.", "structure": {"cell": {"a": 3.912, "c": 21.592}, "sites": [["Sb", "3a", 0, 0, 0], ["As", "3a", 0, 0, 0.2248], ["As", "3a", 0, 0, 0.5017], ["As", "3a", 0, 0, 0.7332]], "relaxed_in": "r²SCAN+rVV10", "starting_structure": "a guess, made by putting other elements into another crystal's structure, and relaxing or resizing it with learned potentials"}, "values": {"band_gap_eV": 0.0, "band_gap_with_spin_orbit_eV": 0.0}, "ground_state": {"method": "r²SCAN+rVV10", "program": "dft", "energy_above_hull_meV_per_atom": 24, "band_gap_eV": 0.0, "band_gap_with_spin_orbit_eV": 0.0, "magnetic_order": "none"}, "notes_on_the_results": {"notes": ["The valence and conduction bands overlap, by at least 0.51 eV.", "When HSE06 is made self-consistent with spin–orbit coupling, any gap is still under 0.05 eV.", "The remaining notes are on the crystal's structure and ground state.", "Another structure of this formula, one from Alexandria in space group R-3m, lies 8 meV per atom below the crystal."]}, "run_times": {"this_property": ["HSE06 single point with band energies (4 atoms, 196 k-points, bands at 10 k-points): 33 s on 16 vCPUs (Intel Xeon).", "HSE06+SOC single point with band energies (4 atoms, 196 k-points, bands at 3 k-points): 3.1 min on 16 vCPUs (AMD EPYC).", "Together these used 58 vCPU-minutes."]}}